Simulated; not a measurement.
{"formula": "AgVO3", "space_group": "Cm", "property": "point defect", "of": {"defect": "interstitial H"}, "method": {"name": "HSE06 supercell at one k-point, with the atoms held where r²SCAN left them after a search in PBEsol, and corrected for its size", "program": "VASP 6.6.1, with our DFT code for the band gap and the permittivities, and pydefect 0.10.1 for the correction", "known_error": "This sort of defect wasn't checked systematically, but donors' levels deeper than 0.1 eV were 0.3 eV from measured ones on average, and anion vacancies' 0.5 eV."}, "notes": ["Charges from +1 to −1 were calculated, in a supercell of 80 atoms whose images lie 10.5 Å apart. There, at one mean-value k-point, away from Γ, VASP relaxed twelve defect structures with PBEsol, and then, with r²SCAN, the best at each charge that the defect held. A relaxation stops, often at its first step in the second functional, once it is predicted to gain under 4 meV more in the first or 8 meV in the second, and that gain is counted. One that runs out of steps may have up to 50 meV left. The size correction (after Kumagai and Oba) uses a static permittivity of 11 to 22 by axis.", "Only its likeliest places were calculated, so a lower one may have been missed. Only the nearest neighbours are listed, so longer bonds may be left out.", "In such a compound of V, HSE06's gap may be too wide as well as too narrow, and the levels' depths err with it.", "The remaining notes are on the crystal's structure and ground state.", "r²SCAN puts Cu's and Ag's filled d levels too high, so such a compound's gap is typically 0.8 to 1.5 eV too narrow, and can close."], "caution": "Some of these results are doubtful; see the notes after them.", "structure": {"cell": {"a": 18.106, "b": 3.553, "c": 8.012, "beta": 104.64}, "sites": [["Ag", "2a", 0, 0, 0], ["Ag", "2a", 0.0988, 0, 0.7311], ["Ag", "2a", 0.2973, 0, 0.9079], ["Ag", "2a", 0.5508, 0, 0.3697], ["V", "2a", 0.2294, 0, 0.4303], ["V", "2a", 0.4205, 0, 0.6383], ["V", "2a", 0.6772, 0, 0.0944], ["V", "2a", 0.8719, 0, 0.3021], ["O", "2a", 0.1428, 0, 0.4645], ["O", "2a", 0.2005, 0, 0.1529], ["O", "2a", 0.2894, 0, 0.6247], ["O", "2a", 0.3601, 0, 0.3651], ["O", "2a", 0.4279, 0, 0.8517], ["O", "2a", 0.5129, 0, 0.6302], ["O", "2a", 0.5852, 0, 0.104], ["O", "2a", 0.6712, 0, 0.8814], ["O", "2a", 0.7389, 0, 0.3607], ["O", "2a", 0.8126, 0, 0.1024], ["O", "2a", 0.8989, 0, 0.575], ["O", "2a", 0.9587, 0, 0.27]], "relaxed_in": "r²SCAN", "starting_structure": "a calculated one from the Materials Project"}, "values": {"host_band_gap_eV": 2.85, "stable_charges": [1, 0], "transition_levels": [{"charges": "+1/0", "above_valence_band_eV": 1.2, "below_conduction_band_eV": 1.65}]}, "ground_state": {"method": "r²SCAN", "program": "our DFT code", "energy_above_hull_meV_per_atom": 0, "magnetic_order": "none"}, "notes_on_the_results": {"notes": ["VASP then ran HSE06 on two of the defect's structures and on the perfect cell, with the atoms held. Those are the states that were stable in r²SCAN or might become so, and the hybrid hasn't tested any other charge. The valence-band top is the perfect cell's highest level, moved by r²SCAN's step from its k-point to the true top, and the gap of 2.9 eV is HSE06's by our DFT code.", "As the Fermi level rises through the gap, the defect's charge goes from +1 to 0. (+1/0) lies 1.20 eV above the valence-band top and 1.65 eV below the conduction-band bottom. No negative state was found to be stable in the gap.", "Counting from the valence-band top, the study from r²SCAN's energies, in the same gap, has (+1/0) at 1.64 eV.", "At a charge of +1, it has 1 O at 0.99 Å. At a charge of 0, with one unpaired electron and 86% of the atoms' spin on one V, it has 1 O at 0.99 Å.", "At a charge of 0, HSE06 leaves a force of 0.8 eV/Å, net of any in the perfect cell, on an atom, so that state might gain up to some tenths of an eV by relaxing."]}, "run_times": {"this_property": ["Our DFT code, r²SCAN single point (20 atoms, 60 k-points): 25 s on 4 vCPUs (AMD EPYC).", "Our DFT code, HSE06 single point with band energies (20 atoms, 60 k-points, bands at 4 k-points): 3.6 min on 16 vCPUs (AMD EPYC).", "Our DFT code, r²SCAN single point with band energies (20 atoms, 96 k-points, bands at 4 k-points): 27 s on 4 vCPUs (AMD EPYC).", "Our DFT code, r²SCAN DFPT Γ-point phonons, permittivity and Born charges with their ground state (20 atoms, 80 k-points, further k-points of its own for the field's response): 7 s on one H100 GPU.", "pydefect, finite-size charge corrections, 13 runs: 2 to 3 s each on 4 vCPUs, summing to 27 s.", "Its runs, timed or not, include those on the perfect crystal, and the semilocal search for the defect's structures."]}}